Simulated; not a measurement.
{"material": "amorphous Ge₈In₅Se₈₇", "family": "infrared chalcogenide glasses", "design": {"base": "Se", "second": "Ge", "second_percent": 8, "third": "In", "third_percent": 5, "fourth": null, "fourth_percent": 0}, "nominal_atomic_percent": {"Ge": 8.0, "In": 5.0, "Se": 87.0}, "method": "A learned potential (a NEP) cooled 6 melts of about 100 atoms (starting temperature 1200 K) at 0.7 K/ps, under 0.3 GPa, and another, PET-MAD, annealed them. r²SCAN+rVV10 then relaxed each glass's atoms and volume at 0 K. The melts were cooled under a load, which was chosen to bring six trial glasses near their measured densities. So fast a quench leaves more disorder than a real glass has, and the composition may really crystallise or unmix. The cells were relaxed in r²SCAN+rVV10 at one k-point, without spin, first by VASP and then more tightly by our DFT code, which moved a cell's atoms by up to 1.09 Å. The density, the neighbours, the spectrum and HSE06's levels are our DFT code's, of the cells as it left them. The moduli, the formation energy and any dielectric constant are VASP's, of the cells as VASP had left them. A cell counts as relaxed if no force is over 0.15 eV/Å. A learned potential proposes how the ions follow a strain or a field, and directions in which it slides are pinned. That can leave one cell's modulus a fifth too high. The moduli are Voigt's averages, an upper bound. Neighbours are counted within 0.4 Å of the sum of their covalent radii but not across four-membered rings, and their means are over the atoms. The mean bond length averages each kind of bond's median. The formation energy is from the elements' crystals and molecules, whose runs had their own cutoff and k-meshes, with no correction. The electrons' responses are plain r²SCAN's. The spectrum is our DFT code's, of independent electrons on a 2×2×2 mesh, with the empty bands raised by HSE06's shift. Tauc's line is fitted where α is 100,000 to 400,000 per cm. The index is at 1550 nm, from that spectrum alone. The index leaves out the defects' absorption, below the Tauc gap or under 0.25 eV in r²SCAN. From that cut up to the foot of the range of Tauc's fit, or to 0.2 eV above the cut if that is higher, ε₂ is capped by a curve of Tauc's form, (1 − cut/E)², which is scaled to meet the spectrum there, so that ε₂ falls to zero with no step. That shape is a choice. The index's standard error holds the cut and the cap still. A nearly gapless cell's index can be a fifth from the others'. The gap between a cell's HSE06 levels is left out where its gap at Γ in r²SCAN+rVV10 is under 0.25 eV, as such a cell may have a lower state with spin.", "check_against_measurements": {"summary": "Against measurements on chalcogenide films and glasses, this method's mean error, and its root-mean-square error in a change, were: density 3% low and 4% (32 cases, and 1 with no value); Young's modulus 14% low and 20% (32 cases); index 7% high and 11% (18 cases); dielectric constant κ 4% high and 24% (8 cases, and 2 with no value); Tauc gap 22% low and 29% (27 cases). Over amorphous materials of all sorts, they were 1% high and 2% for 50 bond lengths, and 1% high and 13% for 53 coordination numbers. Between like materials the Tauc gap did no better than predicting no change. There were too few cases to judge dielectric constant κ. No formation energy or thermal conductivity was compared. The check didn't have the cap on the spectrum, or our DFT code's relaxation, spectra and levels, so the errors with those are untested.", "properties": {"density": {"bar": "met", "least_change_taken_as_resolved": "10%"}, "Young's modulus": {"bar": "missed, with an error in a change of 20%, against a bar of 13% and 44% for predicting no change", "least_change_taken_as_resolved": "22%"}, "refractive index": {"bar": "missed, with an error in a change of 11%, against a bar of 3.5% and 22% for predicting no change", "least_change_taken_as_resolved": "13%"}, "mean bond length": {"bar": "missed, with an error in a change of 2.7% among films, against a bar of 2% and 22% for predicting no change", "least_change_taken_as_resolved": "4%"}, "mean coordination number": {"bar": "missed, with an error in a change of 13% (15% among films), against a bar of 10% and 69% for predicting no change", "least_change_taken_as_resolved": "17%"}}, "failed": {"Tauc gap, between like materials": "an error in a change of 29%, against a bar of 9% and 24% for predicting no change"}}, "density_g_per_cm3": {"mean": 4.344, "standard_error": 0.014, "cells": 6}, "youngs_modulus_gpa": null, "refractive_index": {"mean": 2.64, "standard_error": 0.016, "cells": 6}, "static_dielectric_constant": {"mean": 9.952, "standard_error": 0.549, "cells": 3}, "tauc_gap_ev": {"mean": 1.472, "standard_error": 0.049, "cells": 6}, "mean_coordination": {"mean": 2.304, "standard_error": 0.005, "cells": 6}, "mean_bond_length_angstrom": {"mean": 2.413, "standard_error": 0.002, "cells": 6}, "formation_energy_ev_per_atom": {"mean": -0.051, "standard_error": 0.007, "cells": 6}, "reuss_lower_bound_on_youngs_modulus_gpa": null, "neighbours": {"Ge": {"Se": {"number": 4.0, "median_distance_angstrom": 2.387}}, "In": {"Se": {"number": 4.0, "median_distance_angstrom": 2.62}}, "Se": {"Ge": {"number": 0.369, "median_distance_angstrom": 2.387}, "In": {"number": 0.231, "median_distance_angstrom": 2.62}, "Se": {"number": 1.45, "median_distance_angstrom": 2.359}}}, "spectrum": {"note": "Near and below the gap it includes the defect states that so fast a quench leaves. There one cell's transition can dominate, and so coarse a mesh can exaggerate it.", "photon_energy_ev": [0.5, 1.0, 1.5, 2.0, 2.5, 3.0, 3.5, 4.0, 4.5], "epsilon_2": [0.0, 0.757, 0.546, 1.827, 4.142, 6.279, 7.668, 7.693, 6.835]}, "each_cells_hse06_gap_between_levels_at_gamma_ev": [1.324, 0.747, 1.424, null, 1.7, null], "hse06_shift_of_the_spectrum_ev": 0.526, "each_cells_refractive_index": [2.678, 2.634, 2.622, 2.617, 2.698, 2.591], "notes_on_the_results": {"why_null": "Values of youngs_modulus_gpa and reuss_lower_bound_on_youngs_modulus_gpa that aren't known to be sound are left out.", "remarks": ["Cell 4 gave no response to a field. As VASP had left it, its gap in r²SCAN is under 0.25 eV, which is too narrow for a finite field.", "Cell 6 gave no elastic constants. They came out unstable, which this method's noise can cause.", "HSE06's highest filled and lowest empty levels at Γ may be a defect's.", "HSE06's shift is how much further apart it puts the six levels on each side of the gap, on average, than r²SCAN does.", "Tauc's line is fitted to the cells' mean r²SCAN spectrum of independent electrons, raised by HSE06's shift, where α is 100,000 to 400,000 cm⁻¹.", "The cells that have a spectrum have a mean density of 4.344 g/cm³.", "The index depends on the place and the shape of its cut. With a linear ramp from 0.2 eV below the cut to 0.2 eV above it, in place of the cap, it would be 2.658."]}, "run_times": ["melt and quench on a learned NEP in LAMMPS, and an anneal on PET-MAD-S 1.6, 6 runs (97 to 103 atoms): 641 to 1,100 s each on 4 vCPUs (AMD EPYC, Intel Xeon).", "r²SCAN+rVV10 relaxation in our DFT code, 6 runs (97 to 103 atoms): 119 to 321 s each on 8 vCPUs (AMD EPYC, Intel Xeon).", "r²SCAN optical spectrum and HSE06 levels in our DFT code, 6 runs (97 to 103 atoms): 121 to 220 s each on 16 vCPUs (AMD EPYC, Intel Xeon)."]}